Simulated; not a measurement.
{"formula": "K2Si2O5", "space_group": "Cc", "property": "relaxed structure and ground state", "method": {"name": "PBE0", "program": "dft", "in_general": "The crystal is relaxed with density functional theory in a plane-wave PAW code, using PBE0, a hybrid functional with a quarter of exact exchange, with spin. DFT starts from a learned potential's guess (PET-MAD or PET-OMat) where that lies near the starting structure, and from the starting structure too where the guess goes far. A few collinear magnetic orders are tried wherever a moment survives, and the relaxation keeps the starting symmetry unless such an order lowers it. All this is at 0 K, for perfectly ordered crystals, without zero-point energy, spin–orbit coupling, a Hubbard U or long-range dispersion forces. Here r²SCAN relaxes each crystal first and searches its magnetic orders. PBE0 then relaxes it again on a coarser k-mesh, and its energy is corrected to the usual mesh by the change that r²SCAN shows between the two. In HSE06, where we tested it, that leaves an error of about 2 meV per atom in an insulator, and up to 20 in a metal. Where both functionals give a crystal no moments and a gap of over 0.15 eV, and r²SCAN shows that the coarser mesh displaces its structure, that is corrected in the same way."}, "structure": {"cell": {"a": 16.677, "b": 11.305, "c": 10.035, "beta": 116.66}, "sites": [["K", "4a", 0, 0.0154, 0], ["K", "4a", 0.03, 0.2292, 0.7588], ["K", "4a", 0.065, 0.4742, 0.9299], ["K", "4a", 0.1631, 0.2215, 0.593], ["K", "4a", 0.3194, 0.2329, -0.012], ["K", "4a", 0.3683, 0.2418, 0.396], ["Si", "4a", 0.1075, 0.2722, 0.2075], ["Si", "4a", 0.2075, 0.0312, 0.3434], ["Si", "4a", 0.2224, 0.4834, 0.7953], ["Si", "4a", 0.3346, 0.0151, 0.6911], ["Si", "4a", 0.3434, 0.4803, 0.6362], ["Si", "4a", 0.451, 0.2526, 0.7969], ["O", "4a", 0.0442, 0.294, 0.2939], ["O", "4a", 0.0504, 0.2432, 0.0382], ["O", "4a", 0.1282, 0.0546, 0.7536], ["O", "4a", 0.1669, 0.3771, 0.8114], ["O", "4a", 0.1642, 0.3955, 0.2309], ["O", "4a", 0.1838, 0.1739, 0.3105], ["O", "4a", 0.2467, 0.0191, 0.5259], ["O", "4a", 0.2593, 0.4444, 0.6729], ["O", "4a", 0.2949, -0.0039, 0.8133], ["O", "4a", 0.308, 0.4788, 0.4536], ["O", "4a", 0.3734, 0.1514, 0.7155], ["O", "4a", 0.3875, 0.3998, 0.2115], ["O", "4a", 0.405, 0.0843, 0.2127], ["O", "4a", 0.4141, 0.3676, 0.6848], ["O", "4a", 0.4713, 0.2798, 0.9621]], "relaxed_in": "PBE0", "starting_structure": "a measured one from the Crystallography Open Database", "before_relaxation": {"space_group": "Cc", "cell": {"a": 16.322, "b": 11.243, "c": 9.919, "beta": 115.97}, "sites": [["K", "4a", 0, 0.0149, 0], ["K", "4a", 0.0161, 0.2396, 0.7638], ["K", "4a", 0.0547, 0.4792, 0.95], ["K", "4a", 0.1553, 0.2254, 0.6055], ["K", "4a", 0.3037, 0.2333, 0.0013], ["K", "4a", 0.3578, 0.2432, 0.4129], ["Si", "4a", 0.1009, 0.27, 0.2184], ["Si", "4a", 0.1951, 0.0246, 0.3571], ["Si", "4a", 0.2157, 0.486, 0.8062], ["Si", "4a", 0.3231, 0.0186, 0.7031], ["Si", "4a", 0.3374, 0.4822, 0.6475], ["Si", "4a", 0.4413, 0.2522, 0.8048], ["O", "4a", 0.0373, 0.2969, 0.3052], ["O", "4a", 0.0428, 0.2431, 0.0485], ["O", "4a", 0.1147, 0.0592, 0.7687], ["O", "4a", 0.1551, 0.384, 0.8209], ["O", "4a", 0.1637, 0.3885, 0.2445], ["O", "4a", 0.1739, 0.1672, 0.3204], ["O", "4a", 0.2318, 0.0157, 0.5409], ["O", "4a", 0.2513, 0.4411, 0.6821], ["O", "4a", 0.2847, 0.0087, 0.8315], ["O", "4a", 0.3049, 0.4824, 0.4651], ["O", "4a", 0.3608, 0.1557, 0.713], ["O", "4a", 0.3781, 0.3965, 0.2247], ["O", "4a", 0.3949, 0.0816, 0.2278], ["O", "4a", 0.411, 0.3718, 0.6987], ["O", "4a", 0.4587, 0.2742, 0.9705]]}}, "values": {"volume_Å3_per_atom": 15.66, "density_g_per_cm3": 2.53, "formation_energy_eV_per_atom": -2.618, "band_gap_eV": 6.85, "least_direct_gap_eV": 6.85, "magnetic_order": "none"}, "measured": ["Measured at 150 K: a = 16.322 Å, b = 11.243 Å, c = 9.919 Å and β = 115.97° (Acta Crystallographica B, 1998; COD 2003026). The relaxed volume is 3.3% larger. In the measured cell, the relaxed fractional coordinates put every atom within 0.23 Å of its measured place."], "notes_on_the_results": {"notes": ["Relaxed K₂Si₂O₅: space group Cc, 54 atoms in the primitive cell, 15.66 Å³ per atom, 2.53 g/cm³", "Neighbours: K1 has 7 O at 2.61 to 3.28 Å [2 more O at 3.65 to 3.71 Å]. K2 has 6 O at 2.58 to 2.85 Å [KO₆ octahedron, uneven bonds, angles 81 to 106°]. K3 has 6 O at 2.66 to 3.19 Å and 1 K at 3.17 Å [1 more O at 3.44 Å]. K4 and K6 have 8 O at 2.69 to 3.33 Å [1 more O at 3.44 to 3.51 Å]. K5 has 8 O at 2.66 to 3.37 Å and 1 K at 3.37 Å [1 more O at 3.61 Å]. Si1, Si2, Si3, Si4, Si5 and Si6 have 4 O at 1.56 to 1.66 Å [SiO₄ tetrahedron, angles 100 to 117°]. O1, O6, O7, O8 and O9 have 2 Si at 1.65 to 1.66 Å (137 to 148° apart) and 2 K at 2.88 to 3.19 Å. O2, O4, O12, O13 and O15 have 1 Si at 1.56 to 1.57 Å and 4 K at 2.64 to 2.88 Å. O3 has 1 Si at 1.56 Å and 3 K (1 at 2.58, 1 at 2.61 and 1 at 2.71 Å). O5 has 2 Si at 1.63 and 1.64 Å (166° apart) and 1 K at 2.86 Å. O10, O11 and O14 have 2 Si at 1.64 to 1.65 Å (142 to 153° apart) and 3 K at 3.00 to 3.37 Å. The shortest Si–Si distance is 3.09 Å and K–Si 3.40 Å.", "Formation energy: −2.618 eV per atom, from bcc K (space group Im-3m), Si (space group Fd-3m) and O₂ molecules.", "Magnetism: no moments.", "r²SCAN had relaxed the crystal to 15.32 Å³ per atom.", "Band gap (PBE0): 6.85 eV, direct, at Γ. On this structure r²SCAN's gap is 5.01 eV, and direct."]}, "run_times": {"this_calculation": ["The learned potential PET-MAD, first guess at the structure, which DFT may not use (54 atoms): 21 s on 4 vCPUs (AMD EPYC).", "r²SCAN single point, 3 runs (54 atoms): from 18 s (4 k-points) to 60 s (48 k-points) on 4 vCPUs (AMD EPYC), summing to 2.0 min.", "r²SCAN single point (54 atoms, 48 k-points): 54 s on 16 vCPUs (AMD EPYC).", "r²SCAN relaxation (54 atoms, 12 k-points, 6 steps): 76 s on 4 vCPUs (Intel Xeon 6975P-C).", "PBE0 relaxation (54 atoms, 4 k-points, 7 steps): 2.7 min on 16 vCPUs (Intel Xeon).", "r²SCAN single point with band energies, 2 runs (54 atoms, 12 k-points): 22 s (bands at 5 k-points) and 39 s (bands at 47 k-points) on 16 vCPUs.", "PBE0 single point (54 atoms, 9 k-points): 26 s on 32 vCPUs (AMD EPYC).", "Together these used 1.7 vCPU-hours."]}}